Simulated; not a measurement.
{"series": "XPS lines: Interstitials at interface 1, in a stack of amorphous HfO₂ between TiN(001) electrodes with 5.2 more O per nm², by the element", "what_changes": "the element. The atom with the hole differs too, as each member says", "about": "These values are gathered from the members' own records, and the series may have further members that aren't given here. A pair of members is compared in the methods that have both. The methods disagree on it if two put it in opposite orders, each by more than any stated margin, and it's otherwise too close to tell if one is within that margin. Signs are counted likewise. A percentage is null where the mean size is within the margin. Agreement between methods doesn't show that they're right.", "quantities": [{"quantity": "the change that the defect makes in an atom's O 1s binding energy, in eV", "methods_and_checks": ["XPS binding energies by ΔSCF in VASP 6.6.1, with plane waves to 420 eV and PAW potentials, in the meta-GGA r²SCAN, the meta-GGA LAK and the GGA PBEsol, each self-consistent. A binding energy is the total energy with one core electron taken from one atom, less the ground state's, with the atoms held. The valence electrons relax about the hole. The hole is spherical and has no spin, and the other core electrons are frozen, so there are no multiplets, spin–orbit splittings, satellites or widths. The structures were relaxed beforehand in our DFT code's r²SCAN. The runs have the one k-point (¼, ¼, 0), 0.2 eV of Gaussian smearing and no spin. The electron goes to the Fermi level, so the cell stays neutral. The hole's periodic images are removed by this study's own model of a Gaussian charge between grounded plates, with the oxide's calculated optical permittivity. The metal's electrons screen the hole, partly on its own atom, whose gain is counted in the bands within about 1 eV of the Fermi level. Holes are made only in the metal and within about 5.5 Å of it, since in so small a cell a further one and its images can pull the oxide's conduction band down to the Fermi level. The defect has the lowest form that a search found near its site, from starts that were built by rule or proposed by learned potentials. It's named as it was built, and its bonds show what it became. Only a few of the added and near atoms have a hole. Most near ones were picked for a bond to an added atom or for the largest change of their potential in our DFT code, so they aren't typical. The Fermi level sets its charge. Its own images are removed by that model too, with the static permittivity and a charge that is fitted to the far atoms' levels. Each binding energy is calculated as a difference from the same line in a gas, and put on an absolute scale by the measured O 1s at 539.9 eV in H₂O (as given in Huang, J. Chem. Theory Comput., 20, 7990, 2024). A shift uses no measured value. Against measurements, this study's HSE06 values (r²SCAN's at metals) were off on average by 0.32 eV (28.4%) in 55 shifts of atoms at interfaces or defects (with the right sign in 50 of the 51 of 0.3 eV or more), 0.33 eV (12.1%) in 16 shifts between layers (with the right sign in 16 of the 16 of 0.3 eV or more) and 0.42 eV (42% of a typical shift of 1 eV) in 38 lines counted from another element's or from a metal's Fermi level. Our marks are 25% with nine right signs in ten for each of the first two groups, and 0.5 eV for the third. By those, the first misses. Without GeO₂'s values, whose miss led us to change Ge's PAW file, the first group was 0.29 eV (26.6%) off, and the first misses. 49 more measured values have no calculated one. A measured peak's assignment to a bonding is itself often inferred, and some were measured on another shell, as Ga's and Ge's 3d. Of the shifts in the first two groups, O's 12 were 0.50 eV (32.1%) off. As a test of the frozen core, HSE06's shifts between gas molecules were set against all-electron ΔSCF in PySCF: O 1s was, on average over 15 shifts, 0.02 eV (1%) off. Each value is one atom's, in one small model, and atoms of one bonding differ by a few tenths of an eV in a glass. The core is frozen but for the hole."], "members": [{"member": "interstitial B, 2.4 Å into the amorphous HfO₂ from the electrode's outer plane at interface 1: O192, bonded to the added B, with bonds to one B, one Hf and one Ti", "note": "With the defect, 13 bonds beyond the defect's own atoms have formed or broken, so the changes include a rearrangement of the stack.", "r²SCAN": 1.63, "LAK": 1.7, "PBEsol": 1.51}, {"member": "interstitial B, 2.4 Å into the amorphous HfO₂ from the electrode's outer plane at interface 1: O216, bonded to the added B, with bonds to two Hf and one B", "note": "With the defect, 13 bonds beyond the defect's own atoms have formed or broken, so the changes include a rearrangement of the stack.", "r²SCAN": 1.4, "LAK": 1.47, "PBEsol": 1.28}, {"member": "interstitial Cl, 2.3 Å into the amorphous HfO₂ from the electrode's outer plane at interface 1: O294, 3.0 Å from the defect's centre, with bonds to two Hf and one Ti", "note": "With the defect, the added Cl302 has taken the site of O287, which has moved by 3.0 Å; 14 bonds beyond the defect's own atoms have formed or broken, so the changes include a rearrangement of the stack.", "r²SCAN": -0.5, "LAK": -0.52, "PBEsol": -0.46}, {"member": "interstitial F, 2.5 Å into the amorphous HfO₂ from the electrode's outer plane at interface 1: O192, 2.4 Å from the defect's centre, with bonds to two Ti and one Hf", "note": "With the defect, O192 lies 1.7 Å from its own site in the clean stack; 6 bonds beyond the defect's own atoms have formed or broken, so the changes include a rearrangement of the stack.", "r²SCAN": -0.74, "LAK": -0.81, "PBEsol": -0.64}, {"member": "interstitial H, 2.4 Å into the amorphous HfO₂ from the electrode's outer plane at interface 1: O287, bonded to the added H, with bonds to one H, one Hf and one Ti", "r²SCAN": 1.75, "LAK": 1.87, "PBEsol": 1.55}, {"member": "interstitial O, 1.5 Å into the amorphous HfO₂ from the electrode's outer plane at interface 1: O192, 2.4 Å from the defect's centre, with bonds to two Hf and one Ti", "note": "With the defect, Ti124 lies 2.4 Å from its own site in the clean stack; 15 bonds beyond the defect's own atoms have formed or broken, so the changes include a rearrangement of the stack.", "r²SCAN": -0.53, "LAK": -0.55, "PBEsol": -0.49}], "agreement": {"margin": 0.1, "all methods": {"on_each_member's_sign": {"agree": 6, "disagree": 0}, "on_each_pair's_order": {"agree": 13, "disagree": 0, "too_close_to_tell": 2}}, "LAK against r²SCAN": {"on_each_member's_sign": {"agree": 6, "disagree": 0}, "on_each_pair's_order": {"agree": 14, "disagree": 0, "too_close_to_tell": 1}, "mean_difference": 0.025, "mean_absolute_difference_as_percent_of_the_mean_size": 5.6, "mean_absolute_difference_in_changes_between_members_as_percent_of_their_mean_size": 6.3}, "PBEsol against r²SCAN": {"on_each_member's_sign": {"agree": 6, "disagree": 0}, "on_each_pair's_order": {"agree": 13, "disagree": 0, "too_close_to_tell": 2}, "mean_difference": -0.0433, "mean_absolute_difference_as_percent_of_the_mean_size": 9.5, "mean_absolute_difference_in_changes_between_members_as_percent_of_their_mean_size": 10.3}}}, {"quantity": "the change that the defect makes in an atom's N 1s binding energy, in eV", "methods_and_checks": ["XPS binding energies by ΔSCF in VASP 6.6.1, with plane waves to 420 eV and PAW potentials, in the meta-GGA r²SCAN, the meta-GGA LAK and the GGA PBEsol, each self-consistent. A binding energy is the total energy with one core electron taken from one atom, less the ground state's, with the atoms held. The valence electrons relax about the hole. The hole is spherical and has no spin, and the other core electrons are frozen, so there are no multiplets, spin–orbit splittings, satellites or widths. The structures were relaxed beforehand in our DFT code's r²SCAN. The runs have the one k-point (¼, ¼, 0), 0.2 eV of Gaussian smearing and no spin. The electron goes to the Fermi level, so the cell stays neutral. The hole's periodic images are removed by this study's own model of a Gaussian charge between grounded plates, with the oxide's calculated optical permittivity. The metal's electrons screen the hole, partly on its own atom, whose gain is counted in the bands within about 1 eV of the Fermi level. Holes are made only in the metal and within about 5.5 Å of it, since in so small a cell a further one and its images can pull the oxide's conduction band down to the Fermi level. The defect has the lowest form that a search found near its site, from starts that were built by rule or proposed by learned potentials. It's named as it was built, and its bonds show what it became. Only a few of the added and near atoms have a hole. Most near ones were picked for a bond to an added atom or for the largest change of their potential in our DFT code, so they aren't typical. The Fermi level sets its charge. Its own images are removed by that model too, with the static permittivity and a charge that is fitted to the far atoms' levels. Each binding energy is calculated as a difference from the same line in a gas, and put on an absolute scale by the measured N 1s at 405.56 eV in NH₃ (as given in Huang, J. Chem. Theory Comput., 20, 7990, 2024). A shift uses no measured value. Against measurements, this study's HSE06 values (r²SCAN's at metals) were off on average by 0.32 eV (28.4%) in 55 shifts of atoms at interfaces or defects (with the right sign in 50 of the 51 of 0.3 eV or more), 0.33 eV (12.1%) in 16 shifts between layers (with the right sign in 16 of the 16 of 0.3 eV or more) and 0.42 eV (42% of a typical shift of 1 eV) in 38 lines counted from another element's or from a metal's Fermi level. Our marks are 25% with nine right signs in ten for each of the first two groups, and 0.5 eV for the third. By those, the first misses. Without GeO₂'s values, whose miss led us to change Ge's PAW file, the first group was 0.29 eV (26.6%) off, and the first misses. 49 more measured values have no calculated one. A measured peak's assignment to a bonding is itself often inferred, and some were measured on another shell, as Ga's and Ge's 3d. As a test of the frozen core, HSE06's shifts between gas molecules were set against all-electron ΔSCF in PySCF: N 1s was, on average over 5 shifts, 0.07 eV (2%) off. Each value is one atom's, in one small model, and atoms of one bonding differ by a few tenths of an eV in a glass. The core is frozen but for the hole."], "members": [{"member": "interstitial C, in the electrode's outer plane at interface 1: N120, bonded to the added C, with bonds to two Ti, one C and one Hf", "note": "With the defect, N120 lies 1.5 Å from its own site in the clean stack; 14 bonds beyond the defect's own atoms have formed or broken, so the changes include a rearrangement of the stack.", "r²SCAN": 0.51, "LAK": 0.49, "PBEsol": 0.48}, {"member": "interstitial N, 1.2 Å outside the electrode's outer plane at interface 1: N120, bonded to the added N, with bonds to three Ti and one N", "note": "With the defect, 10 bonds beyond the defect's own atoms have formed or broken, so the changes include a rearrangement of the stack.", "r²SCAN": 1.36, "LAK": 1.36, "PBEsol": 1.32}], "agreement": {"margin": 0.1, "all methods": {"on_each_member's_sign": {"agree": 2, "disagree": 0}, "on_each_pair's_order": {"agree": 1, "disagree": 0}}, "LAK against r²SCAN": {"on_each_member's_sign": {"agree": 2, "disagree": 0}, "on_each_pair's_order": {"agree": 1, "disagree": 0}, "mean_difference": -0.01, "mean_absolute_difference_as_percent_of_the_mean_size": 1.1, "mean_absolute_difference_in_changes_between_members_as_percent_of_their_mean_size": 2.4}, "PBEsol against r²SCAN": {"on_each_member's_sign": {"agree": 2, "disagree": 0}, "on_each_pair's_order": {"agree": 1, "disagree": 0}, "mean_difference": -0.035, "mean_absolute_difference_as_percent_of_the_mean_size": 3.7, "mean_absolute_difference_in_changes_between_members_as_percent_of_their_mean_size": 1.2}}}, {"quantity": "the change that the defect makes in an atom's Ti 2p binding energy, in eV", "methods_and_checks": ["XPS binding energies by ΔSCF in VASP 6.6.1, with plane waves to 420 eV and PAW potentials, in the meta-GGA r²SCAN, the meta-GGA LAK and the GGA PBEsol, each self-consistent. A binding energy is the total energy with one core electron taken from one atom, less the ground state's, with the atoms held. The valence electrons relax about the hole. The hole is spherical and has no spin, and the other core electrons are frozen, so there are no multiplets, spin–orbit splittings, satellites or widths. The structures were relaxed beforehand in our DFT code's r²SCAN. The runs have the one k-point (¼, ¼, 0), 0.2 eV of Gaussian smearing and no spin. The electron goes to the Fermi level, so the cell stays neutral. The hole's periodic images are removed by this study's own model of a Gaussian charge between grounded plates, with the oxide's calculated optical permittivity. The metal's electrons screen the hole, partly on its own atom, whose gain is counted in the bands within about 1 eV of the Fermi level. Holes are made only in the metal and within about 5.5 Å of it, since in so small a cell a further one and its images can pull the oxide's conduction band down to the Fermi level. The defect has the lowest form that a search found near its site, from starts that were built by rule or proposed by learned potentials. It's named as it was built, and its bonds show what it became. Only a few of the added and near atoms have a hole. Most near ones were picked for a bond to an added atom or for the largest change of their potential in our DFT code, so they aren't typical. The Fermi level sets its charge. Its own images are removed by that model too, with the static permittivity and a charge that is fitted to the far atoms' levels. Each binding energy is calculated as a difference from the same line in a gas, and put on an absolute scale by the measured Ti 2p₃/₂ at 465.4 eV in TiCl₄ (as given in Kahk, Faraday Discuss., 236, 364, 2022). A shift uses no measured value. Against measurements, this study's HSE06 values (r²SCAN's at metals) were off on average by 0.32 eV (28.4%) in 55 shifts of atoms at interfaces or defects (with the right sign in 50 of the 51 of 0.3 eV or more), 0.33 eV (12.1%) in 16 shifts between layers (with the right sign in 16 of the 16 of 0.3 eV or more) and 0.42 eV (42% of a typical shift of 1 eV) in 38 lines counted from another element's or from a metal's Fermi level. Our marks are 25% with nine right signs in ten for each of the first two groups, and 0.5 eV for the third. By those, the first misses. Without GeO₂'s values, whose miss led us to change Ge's PAW file, the first group was 0.29 eV (26.6%) off, and the first misses. 49 more measured values have no calculated one. A measured peak's assignment to a bonding is itself often inferred, and some were measured on another shell, as Ga's and Ge's 3d. As a test of the frozen core, HSE06's shifts between gas molecules were set against all-electron ΔSCF in PySCF: Ti 2p was, in one shift, 0.29 eV (7%) too large. Each value is one atom's, in one small model, and atoms of one bonding differ by a few tenths of an eV in a glass. The core is frozen but for the hole."], "members": [{"member": "interstitial C, in the electrode's outer plane at interface 1: Ti100, bonded to the added C, with bonds to five N and one C", "note": "With the defect, N120 lies 1.5 Å from its own site in the clean stack; 14 bonds beyond the defect's own atoms have formed or broken, so the changes include a rearrangement of the stack.", "r²SCAN": -0.17, "LAK": -0.15, "PBEsol": -0.19}, {"member": "interstitial Cl, 2.3 Å into the amorphous HfO₂ from the electrode's outer plane at interface 1: Ti129, bonded to the added Cl, with bonds to five N and one Cl", "note": "With the defect, the added Cl302 has taken the site of O287, which has moved by 3.0 Å; 14 bonds beyond the defect's own atoms have formed or broken, so the changes include a rearrangement of the stack.", "r²SCAN": -0.19, "LAK": -0.18, "PBEsol": -0.2}, {"member": "interstitial H, 2.4 Å into the amorphous HfO₂ from the electrode's outer plane at interface 1: Ti129, 2.5 Å from the defect's centre, with bonds to five N and one O", "r²SCAN": 0.01, "LAK": 0.02, "PBEsol": 0.0}, {"member": "interstitial N, 1.2 Å outside the electrode's outer plane at interface 1: Ti128, bonded to the added N, with bonds to five N and one O", "note": "With the defect, 10 bonds beyond the defect's own atoms have formed or broken, so the changes include a rearrangement of the stack.", "r²SCAN": -0.33, "LAK": -0.32, "PBEsol": -0.33}, {"member": "interstitial O, 1.5 Å into the amorphous HfO₂ from the electrode's outer plane at interface 1: Ti124, bonded to the added O, with bonds to five O and one N", "note": "With the defect, Ti124 lies 2.4 Å from its own site in the clean stack; 15 bonds beyond the defect's own atoms have formed or broken, so the changes include a rearrangement of the stack. In r²SCAN, LAK and PBEsol the hole on Ti124 with the defect takes much of an electron from the metal, so its line is a well-screened state's, up to about 1 eV under the poorly screened one.", "r²SCAN": 0.77, "LAK": 0.78, "PBEsol": 0.66}], "agreement": {"margin": 0.1, "all methods": {"on_each_member's_sign": {"agree": 4, "disagree": 0, "too_close_to_tell": 1}, "on_each_pair's_order": {"agree": 9, "disagree": 0, "too_close_to_tell": 1}}, "LAK against r²SCAN": {"on_each_member's_sign": {"agree": 4, "disagree": 0, "too_close_to_tell": 1}, "on_each_pair's_order": {"agree": 9, "disagree": 0, "too_close_to_tell": 1}, "mean_difference": 0.012, "mean_absolute_difference_as_percent_of_the_mean_size": 4.1, "mean_absolute_difference_in_changes_between_members_as_percent_of_their_mean_size": 0.8}, "PBEsol against r²SCAN": {"on_each_member's_sign": {"agree": 4, "disagree": 0, "too_close_to_tell": 1}, "on_each_pair's_order": {"agree": 9, "disagree": 0, "too_close_to_tell": 1}, "mean_difference": -0.03, "mean_absolute_difference_as_percent_of_the_mean_size": 10.2, "mean_absolute_difference_in_changes_between_members_as_percent_of_their_mean_size": 9.6}}}, {"quantity": "the change that the defect makes in an atom's Hf 4f binding energy, in eV", "methods_and_checks": ["XPS binding energies by ΔSCF in VASP 6.6.1, with plane waves to 420 eV and PAW potentials, in the meta-GGA r²SCAN, the meta-GGA LAK and the GGA PBEsol, each self-consistent. A binding energy is the total energy with one core electron taken from one atom, less the ground state's, with the atoms held. The valence electrons relax about the hole. The hole is spherical and has no spin, and the other core electrons are frozen, so there are no multiplets, spin–orbit splittings, satellites or widths. The structures were relaxed beforehand in our DFT code's r²SCAN. The runs have the one k-point (¼, ¼, 0), 0.2 eV of Gaussian smearing and no spin. The electron goes to the Fermi level, so the cell stays neutral. The hole's periodic images are removed by this study's own model of a Gaussian charge between grounded plates, with the oxide's calculated optical permittivity. The metal's electrons screen the hole, partly on its own atom, whose gain is counted in the bands within about 1 eV of the Fermi level. Holes are made only in the metal and within about 5.5 Å of it, since in so small a cell a further one and its images can pull the oxide's conduction band down to the Fermi level. The defect has the lowest form that a search found near its site, from starts that were built by rule or proposed by learned potentials. It's named as it was built, and its bonds show what it became. Only a few of the added and near atoms have a hole. Most near ones were picked for a bond to an added atom or for the largest change of their potential in our DFT code, so they aren't typical. The Fermi level sets its charge. Its own images are removed by that model too, with the static permittivity and a charge that is fitted to the far atoms' levels. Each binding energy is calculated as a difference from the same line in a gas. A shift uses no measured value. Against measurements, this study's HSE06 values (r²SCAN's at metals) were off on average by 0.32 eV (28.4%) in 55 shifts of atoms at interfaces or defects (with the right sign in 50 of the 51 of 0.3 eV or more), 0.33 eV (12.1%) in 16 shifts between layers (with the right sign in 16 of the 16 of 0.3 eV or more) and 0.42 eV (42% of a typical shift of 1 eV) in 38 lines counted from another element's or from a metal's Fermi level. Our marks are 25% with nine right signs in ten for each of the first two groups, and 0.5 eV for the third. By those, the first misses. Without GeO₂'s values, whose miss led us to change Ge's PAW file, the first group was 0.29 eV (26.6%) off, and the first misses. 49 more measured values have no calculated one. A measured peak's assignment to a bonding is itself often inferred, and some were measured on another shell, as Ga's and Ge's 3d. As a test of the frozen core, HSE06's shifts between gas molecules were set against all-electron ΔSCF in PySCF: Hf 4f was, on average over 3 shifts, 0.29 eV (21%) too large. Each value is one atom's, in one small model, and atoms of one bonding differ by a few tenths of an eV in a glass. The core is frozen but for the hole."], "members": [{"member": "interstitial Cl, 2.3 Å into the amorphous HfO₂ from the electrode's outer plane at interface 1: Hf199, bonded to the added Cl, with bonds to six O and one Cl", "note": "With the defect, the added Cl302 has taken the site of O287, which has moved by 3.0 Å; 14 bonds beyond the defect's own atoms have formed or broken, so the changes include a rearrangement of the stack.", "r²SCAN": -0.35, "LAK": -0.34, "PBEsol": -0.37}, {"member": "interstitial F, 2.5 Å into the amorphous HfO₂ from the electrode's outer plane at interface 1: Hf164, bonded to the added F, with bonds to five O and one F", "note": "With the defect, O192 lies 1.7 Å from its own site in the clean stack; 6 bonds beyond the defect's own atoms have formed or broken, so the changes include a rearrangement of the stack.", "r²SCAN": -0.24, "LAK": -0.23, "PBEsol": -0.24}, {"member": "interstitial F, 2.5 Å into the amorphous HfO₂ from the electrode's outer plane at interface 1: Hf201, bonded to the added F, with bonds to six O and one F", "note": "With the defect, O192 lies 1.7 Å from its own site in the clean stack; 6 bonds beyond the defect's own atoms have formed or broken, so the changes include a rearrangement of the stack.", "r²SCAN": 0.01, "LAK": 0.02, "PBEsol": 0.0}, {"member": "interstitial O, 1.5 Å into the amorphous HfO₂ from the electrode's outer plane at interface 1: Hf201, bonded to the added O, with bonds to seven O", "note": "With the defect, Ti124 lies 2.4 Å from its own site in the clean stack; 15 bonds beyond the defect's own atoms have formed or broken, so the changes include a rearrangement of the stack.", "r²SCAN": -0.15, "LAK": -0.15, "PBEsol": -0.17}], "agreement": {"margin": 0.1, "all methods": {"on_each_member's_sign": {"agree": 3, "disagree": 0, "too_close_to_tell": 1}, "on_each_pair's_order": {"agree": 5, "disagree": 0, "too_close_to_tell": 1}}, "LAK against r²SCAN": {"on_each_member's_sign": {"agree": 3, "disagree": 0, "too_close_to_tell": 1}, "on_each_pair's_order": {"agree": 5, "disagree": 0, "too_close_to_tell": 1}, "mean_difference": 0.0075, "mean_absolute_difference_as_percent_of_the_mean_size": 4.0, "mean_absolute_difference_in_changes_between_members_as_percent_of_their_mean_size": 2.6}, "PBEsol against r²SCAN": {"on_each_member's_sign": {"agree": 3, "disagree": 0, "too_close_to_tell": 1}, "on_each_pair's_order": {"agree": 5, "disagree": 0, "too_close_to_tell": 1}, "mean_difference": -0.0125, "mean_absolute_difference_as_percent_of_the_mean_size": 6.7, "mean_absolute_difference_in_changes_between_members_as_percent_of_their_mean_size": 6.0}}}]}